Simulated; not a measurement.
{"film": "amorphous Ga–Zn oxide (Ga:Zn = 1:1)", "defect": "an oxygen vacancy", "method": "Plane-wave PAW DFT in VASP 6.6.1, with the potentials In_d, Ga_d_GW, Zn, O and H, at 450 eV, in a periodic amorphous cell of about 72 metal atoms, made self-consistent at the one k-point (¼, ¼, ¼). Each run begins with a rough one in PBEsol, which in a charged cell gives a BRMIX warning, as it starts from neutral atoms. Every run is a single point at a structure that r²SCAN relaxed in our DFT code, in a cell that a learned potential had quenched. A defect's structure is a minimum from a search about one site. It needn't be the lowest there, nor its charge the stable one. The cell has one defect for about 100 O, and a uniform background cancels any charge. Its O are matched to the perfect film's by the least movement, which also names any vacant site, and a distance from the defect is from the nearest of that site and its H. r²SCAN and LAK are meta-GGAs, and HSE06 is a screened hybrid. A shift is a core electron's binding energy, as XPS sees it, less its element's mean in the perfect cell. An initial-state shift has no hole, and is that of the depth of r²SCAN's 1s level, for the metals too. A shift with the hole comes from the cost in total energy of taking an electron from one atom's O 1s, In 3d, Ga 2p or Zn 2p shell and out of the cell, while the valence electrons relax, without spin, and the atoms and the other core electrons are held. That cost less the 1s level's depth is set against its mean over eight O, or two atoms of that metal, drawn at random from the perfect cell, and the difference is added to the initial-state shift. A defect's cell is aligned with the perfect one on the levels of the half of the atoms that lie furthest from the defect. The atoms described are any hydroxyl's O, the nearest metal to any H on metal and, where electrons are trapped, the nearby metal or pair of metals whose spheres gain most s electrons in r²SCAN. Beside an H, those must also match the metals that hold the electrons in our DFT code. If that leaves no O or no metal, the most changed one is added, which is that within 4 Å whose 1s level the defect moves most, up or down. In, Ga and Zn count as bonded to O within 2.65, 2.35 and 2.5 Å, and to H within 2.45, 2.2 and 2.25, and H to O within 1.3.", "film's_making": "The film is modelled by 8 cubic, periodic and stoichiometric cells of 162 atoms, with no surface and no hydrogen of their own. A learned potential cooled each from a melt, at 10 K/ps from 1,900 to 700 K, at no pressure. r²SCAN relaxed the cells to zero pressure, though a cube keeps a shear stress of about 1 GPa, and aged them: it put a vacancy (neutral, and +2) or a proton at each O, or a hydride beside each metal atom, relaxed, undid that and relaxed again, and kept any form that was over 0.04 eV lower with no O–O or metal–metal bond. A wider search can still find lower ones. A sputtered or ALD film isn't made so, and its structure may differ.", "known_errors": "An initial-state shift can have the wrong sign beside a defect: in our first 450 or so defects, r²SCAN's hole added 0.4 to 1.0 eV at a hydroxyl, and took 0.3 to 1.0 eV from a metal with trapped electrons, 0.2 ± 0.1 from a hydride's metal and 0.1 ± 0.2 from an O beside a vacancy. Beside a charged defect that was alone, with no free carriers, the shifts would be roughly 0.2 eV higher for each positive charge and lower for each negative one, which can be 100% of them, and that isn't added. The few drawn atoms leave the zero of the shifts with a hole unsure by about 0.04 eV, or 8% of a shift of 0.5 eV. In five defects' cells, a cutoff of 600 eV or four k-points moved r²SCAN's shifts by at most 0.01 eV, or 2% of their mean size. Between gases, such shifts were within about 5% of those of PySCF with all electrons, though each metal had only two or three gases. No larger cell was tried, and no second code has repeated a film.", "lab_check": "Against hydroxyls' measured O 1s shifts in eight crystalline hydroxides and oxyhydroxides, r²SCAN's were 14% (0.16 eV) off on average, mostly too small, which passes our bar of 25%. LAK's and HSE06's were 12% off. In amorphous InGaZnO₄, ZnGa₂O₄ and ZnAl₂O₄, seven separations of O 1s from a metal's line, less the same in that metal's own oxide, were 92% (0.23 eV) off in r²SCAN, which misses that bar, though the sources themselves scatter by 0.1 to 0.3 eV. The shifts of metal–metal bonds in GaSe and InSe had the right sign and were 33% too small, but are too few for a test. No shift at a vacancy or a hydride was checked.", "series": "XPS shifts: oxygen vacancies in amorphous Ga–Zn oxide (Ga:Zn = 1:1)", "cell": {"name": "cell 3, site 128", "atoms_with_no_defect": "Ga36 Zn36 O90", "side_Å": 12.71, "film's_density_g/cm³": 5.17}, "charge": "+2", "metals_about_the_vacant_site_in_the_perfect_film": "Ga2Zn", "atoms_within_4_Å_of_the_defect_or_described_below,_by_their_numbers_in_this_cell,_xyz_in_Å": "the vacant site: 0.00 0.00 0.00; O 124: 1.12 -0.07 1.21; Zn 52: 0.12 -1.71 0.63; Ga 4: 0.38 1.63 1.08; O 112: 0.18 -1.97 -1.29; O 101: -1.94 0.37 -1.39; Ga 33: -0.69 -0.70 -2.22; O 131: 1.25 2.12 -0.55; O 103: -1.57 -2.05 1.34; Ga 3: 2.80 -0.69 0.74; O 128: -1.21 2.66 0.81; O 118: -0.78 0.91 2.91; Zn 66: -2.14 2.21 -0.84; Ga 26: 0.89 2.00 -2.34; O 152: 0.40 0.45 -3.22; O 94: 2.16 -2.48 0.45; O 98: 3.25 -0.08 -0.93; Zn 54: -1.71 -0.85 2.81; O 75: 1.26 3.16 1.77; Ga 27: 1.71 -3.16 -1.41; O 135: -0.75 2.96 -2.43", "atoms": [{"line": "O 1s of atom 124", "is": "the most changed O within 4 Å", "neighbours_(and_how_many_O_each_metal_has)": "Ga at 1.85 Å (4 O), Ga at 1.86 Å (5 O), Zn at 2.00 Å (4 O)", "from_the_defect_Å": 1.65, "in_the_perfect_film": "Ga at 1.81 Å (4 O), Ga at 1.92 Å (5 O), Zn at 1.94 Å (4 O)", "moved_from_there_Å": 1.18, "initial-state_shift_in_r²SCAN_eV": 0.35, "of_which_the_change_from_the_perfect_film_eV": 0.64, "shift_with_the_hole_eV": {"r²SCAN": 0.31, "LAK": 0.33, "HSE06": 0.34}}, {"line": "Ga 2p of atom 4", "is": "the most changed metal within 4 Å", "neighbours": "O at 1.86, 1.89, 1.91, 1.91 and 2.28 Å; nearest metal Zn at 2.99 Å", "from_the_defect_Å": 2.0, "in_the_perfect_film": "O at 1.84, 1.90, 1.92, 1.97 and 2.07 Å; nearest metal Zn at 2.95 Å", "moved_from_there_Å": 0.26, "initial-state_shift_in_r²SCAN_eV": 0.45, "of_which_the_change_from_the_perfect_film_eV": 0.72, "shift_with_the_hole_eV": {"r²SCAN": 0.43, "LAK": 0.43, "HSE06": 0.47}}], "other_atoms_within_4_Å": {"columns": "the atom (and its neighbours), its distance from the defect in Å, its initial-state shift in r²SCAN, and the change in that from the perfect film, in eV", "rows": ["Zn 52 (4 O) 1.83 0.34 0.23", "O 112 (Ga2Zn) 2.36 -0.03 0.43", "O 101 (GaZn2) 2.42 0.01 0.41", "Ga 33 (4 O) 2.42 0.44 0.52", "O 131 (Ga3Zn) 2.52 0.02 0.17", "O 103 (GaZn2) 2.91 0.04 0.12", "Ga 3 (4 O) 2.98 0.43 0.18", "O 128 (GaZn3) 3.03 0.39 0.09", "O 118 (Ga2Zn2, was GaZn2) 3.14 0.61 0.47", "Zn 66 (4 O, was 3 O) 3.19 0.52 -0.11", "Ga 26 (4 O) 3.20 0.56 0.27", "O 152 (Ga2Zn) 3.27 0.60 0.22", "O 94 (Ga3Zn) 3.32 0.84 -0.22", "O 98 (Ga2Zn) 3.38 0.27 0.00", "Zn 54 (4 O) 3.40 0.31 0.14", "O 75 (Ga3Zn) 3.84 0.49 0.37", "Ga 27 (5 O) 3.86 0.04 -0.12", "O 135 (Ga2Zn2, was Ga2Zn) 3.90 0.77 0.52"]}, "initial-state_shifts_in_r²SCAN_of_the_cell's_89_O": {"mean_change_from_the_perfect_film_of_the_12_within_4_Å_eV": 0.27, "greatest_eV": {"here": 1.31, "at_the_same_sites_in_the_perfect_film": 1.06}, "number_over_+0.8_eV": {"here": 6, "at_the_same_sites_in_the_perfect_film": 5}}, "rough_addition_to_the_shifts_beside_the_defect_if_it_were_alone,_with_no_background_or_free_carriers,_as_a_point_charge_in_the_film's_calculated_static_permittivity_eV": 0.49, "mean_seconds_for_one_hole_on_16_vCPUs,_with_the_last_two_starting_from_r²SCAN's_orbitals": {"the start in PBEsol": 270, "r²SCAN": 391, "LAK": 422, "HSE06": 3221}, "run_times": ["r²SCAN ground state, with core levels and field gradients, in VASP, 2 runs (161 to 162 atoms): 385 to 709 s each on 16 vCPUs (Intel Xeon).", "single points with a core hole in r²SCAN, then LAK, then HSE06, in VASP, 2 runs (161 atoms): 3,904 to 4,709 s each on 16 vCPUs (AMD EPYC, Intel Xeon).", "LAK ground state, with core levels and field gradients, in VASP (161 atoms): 562 s on 16 vCPUs (Intel Xeon).", "HSE06 ground state, with core levels and field gradients, in VASP (161 atoms): 4,340 s on 16 vCPUs (AMD EPYC)."]}